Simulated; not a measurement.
{"formula": "InN", "crystal": "InN", "space_group": "P6_3mc", "property": "how much a point defect lowers the lattice thermal conductivity", "of": {"defect": "Fe between the atoms", "charge": 2, "unpaired_electrons": 4, "masses_amu": {"Fe": 55.8}, "1e20_per_cm3_as_percent_of_the_atoms": 0.16}, "series": ["Defects between the atoms in InN, at a charge of +2, as scatterers of heat", "Fe between the atoms in InN, at each charge, as a scatterer of heat", "Fe between the atoms in different crystals, at a charge of +2, as a scatterer of heat"], "method": {"programs": "VASP 6.6.1 for the forces, phono3py 4.13 for three-phonon scattering and the Boltzmann equation, FourPhonon 1.3 for four-phonon scattering, and our own scripts for the sum over the three lowest branches, isotope scattering (by Tamura's formula), relaxations, force constants and T-matrix", "steps": ["The defect's spin and starting structure were taken from a separate search of ours in VASP, among several structures.", "It was relaxed in r²SCAN in supercells of 72 and 192 sites, and from r²SCAN's structure in HSE06 and in PBEsol in 72, each at that method's own lattice constants, in a uniform background charge, with its spin held. Since one k-point can distort a defect in the small supercell, r²SCAN relaxed it there with 3 symmetric ones, and the force that one alone then leaves was taken out of the other two methods' relaxations. Its distances and stretching constants are given for the large supercell in r²SCAN, and for the small one in the other two. ", "In each of those, force constants were calculated for the guest and its first neighbours, and for any far-moved or spin-bearing atoms and their neighbours, by moves of ±0.02 Å, with symmetry used for equivalent atoms. In r²SCAN's small supercell that was done for the nearest 16 atoms, out to about the second neighbours, and every method takes the outer ones' part from there. HSE06 and PBEsol take the change from the small supercell to the large one from r²SCAN. Further out, to about 10 Å, the change in the force constants comes from the defect's strain and the pure crystal's third-order constants.", "Each phonon's rate of scattering is the T-matrix's, which holds to all orders for one defect in an endless crystal (after Mingo and others, 2010). It's averaged over the defect's orientations, multiplied by the concentration, and added to the phonon's other rates. A rate that is given for a frequency is a weighted mean over the phonons within about 12% of it, each scaled to it as the fourth power (or within about 20% and as the square, for the pure crystal's). So near a sharp resonance it can be far from the rate at that very frequency. Mass and bonds interfere, so their separate parts don't add up to the whole. A resonance here is a frequency at which one scattering channel's phase shift rises through an odd multiple of π/2, where that channel scatters as strongly as it can. It may be sharp or very broad, and is counted only if the shift goes on by at least 0.1π before it falls back. The shifts are found with the crystal's spectrum smoothed over about 0.2% of its highest frequency, so a resonance that needs a sharper feature of that spectrum, such as a flat band's edge, isn't counted. In 200 tests on coarser grids of frequencies and wavevectors, 96% gave the same result within 3%. In the others the lowest resonance moved by up to 60%, or was found on only one grid.", "The pure crystal was relaxed in each method, at 0 K and with no thermal expansion. HSE06's was relaxed in r²SCAN with the hybrid's change in the forces and stress added, as found in a supercell of 72 atoms.", "Its harmonic force constants come from moving each atom by ±0.02 Å, in r²SCAN in a supercell of 192 atoms. HSE06's and PBEsol's are those, plus the method's own difference from r²SCAN in 72 atoms. Each supercell has one k-point, away from Γ, and a cutoff of 420 eV. The dipoles' long-range part has VASP's Born charges in PBEsol, and the electronic permittivity in HSE06 from our DFT code. It's multiplied by 1.08 in HSE06 and 0.89 in PBEsol, as fitted to their distant force constants.", "Its third- and fourth-order constants were fitted to the forces in small, randomly shaken supercells, in r²SCAN and in PBEsol. HSE06 has no fit of its own. It takes r²SCAN's, with the third order multiplied by 1.02, the ratio of the two methods' cubic forces in one shaken supercell.", "The conductivity is the lattice's alone, with three-phonon, four-phonon and natural isotope scattering, and is a mean over directions unless one is named. Relaxation times were summed over a mesh of 10,625 wavevectors, except in the three lowest branches, which our own script summed over 6,000 distinct ones that crowd towards Γ. There the three- and four-phonon rates are interpolated, with the three-phonon ones near Γ calculated on meshes two and four times as fine. For longer waves than were calculated, both are taken to fall as the square of the frequency. What the full solution of the Boltzmann equation adds to the relaxation times' result was taken from a mesh of 2,025 wavevectors, and the tunnelling between branches was added."], "known_error": "This method missed our pass mark against measurements at 300 K. For 11 impurities that give few free carriers, r²SCAN's added thermal resistivity is typically off by a factor of 1.6, either way, where the mark was 1.5. The worst three are off by 2.5 to 3, and the conductivity itself typically by 22%. Of 21 pairs of their samples that differ clearly, 15 are in the right order. A twelfth impurity gave no result. No interstitial is in that check. It's much worse for dopants that give free carriers. For five in Si, 3C-SiC and GaN, the measured added resistivity is typically four times r²SCAN's, and can be far more, probably because the carriers' own scattering is left out. So these values aren't those of a crystal with that many free carriers. The change in the force constants is cut off beyond the nearest atoms, in every method alike. Against r²SCAN's own forces for a frozen sound wave, on ten dopants, that put the bonds' part of the scattering off by about 10% in the middle of the acoustic band, and by a typical factor of 1.5 (2.7 at worst) at the lowest frequencies tested, either way. Against published calculations of 12 defects, r²SCAN's added resistivity is within 40% for nine. For three shallow dopants it's about two to four times smaller than theirs, which we haven't explained."}, "results": {"r²SCAN": {"mean_conductivity_at_300_K_without_free_carriers_W_per_m_K": {"pure": 114, "1e17 per cm³": 113, "1e18 per cm³": 111, "1e19 per cm³": 91.6, "1e20 per cm³": 48.6, "1e21 per cm³": 18.7}, "defects_per_cm3_that_lower_it_by": {"a tenth": 4.1e+18, "half": 6.4e+19}, "with_1e20_defects_per_cm3": {"fall_at_300_K_percent": 57, "added_thermal_resistivity_at_300_K_m_K_per_kW": 12, "conductivity_at_300_K_with_part_of_the_scattering_W_per_m_K": {"the change of the bonds alone, as if the guest had no mass": 50.8}, "other_conductivities_W_per_m_K": {"across c, at 300 K": {"pure": 111, "with_defects": 48.0}, "along c, at 300 K": {"pure": 120, "with_defects": 49.7}, "at 200 K": {"pure": 196, "with_defects": 68.4}, "at 400 K": {"pure": 78.2, "with_defects": 38.4}, "at 600 K": {"pure": 46.4, "with_defects": 27.4}, "with boundaries that limit free paths to 20 nm, at 300 K": {"pure": 12.7, "with_defects": 8.48}, "with boundaries that limit free paths to 100 nm, at 300 K": {"pure": 35.3, "with_defects": 16.6}, "with boundaries that limit free paths to 1000 nm, at 300 K": {"pure": 80.0, "with_defects": 30.5}}, "below_which_half_of_the_heat_is_carried_by_relaxation_times_at_300_K": {"frequency_THz": {"pure": 2.7}, "free_path_nm": {"pure": 260}}, "mean_scattering_rates_of_phonons_at_300_K_per_ns": {"0.5 THz": {"by_the_defects": 0.016, "by_their_bonds_alone": 0.011, "in_the_pure_crystal": 1.4}, "1 THz": {"by_the_defects": 0.33, "by_their_bonds_alone": 0.25, "in_the_pure_crystal": 3.0}, "1.5 THz": {"by_the_defects": 2.4, "by_their_bonds_alone": 1.9, "in_the_pure_crystal": 5.3}, "2 THz": {"by_the_defects": 17, "by_their_bonds_alone": 12, "in_the_pure_crystal": 11}, "3 THz": {"by_the_defects": 89, "by_their_bonds_alone": 81, "in_the_pure_crystal": 38}, "4 THz": {"by_the_defects": 89, "by_their_bonds_alone": 81, "in_the_pure_crystal": 25}}}, "lowest_resonance": {"frequency_THz": 4.6}, "the_guest's_neighbours": [{"to": "3 N", "distance_Å": 1.96, "stretching_constant_eV_per_Å2": 7.4}, {"to": "3 In", "distance_Å": 2.61, "stretching_constant_eV_per_Å2": 5.8}, {"to": "3 In", "distance_Å": 2.83, "stretching_constant_eV_per_Å2": 2.7}], "principal_stiffnesses_against_moving_that_atom_alone_eV_per_Å2": {"Fe": [8.2, 15.8, 15.8]}}, "HSE06": {"mean_conductivity_at_300_K_without_free_carriers_W_per_m_K": {"pure": 128, "1e17 per cm³": 127, "1e18 per cm³": 124, "1e19 per cm³": 100, "1e20 per cm³": 52.0, "1e21 per cm³": 20.2}, "defects_per_cm3_that_lower_it_by": {"a tenth": 3.5e+18, "half": 5.6e+19}, "with_1e20_defects_per_cm3": {"fall_at_300_K_percent": 59, "added_thermal_resistivity_at_300_K_m_K_per_kW": 11, "conductivity_at_300_K_with_part_of_the_scattering_W_per_m_K": {"the change of the bonds alone, as if the guest had no mass": 55.0}, "other_conductivities_W_per_m_K": {"across c, at 300 K": {"pure": 126, "with_defects": 51.6}, "along c, at 300 K": {"pure": 132, "with_defects": 52.8}, "at 200 K": {"pure": 221, "with_defects": 73.4}, "at 400 K": {"pure": 87.6, "with_defects": 41.1}, "at 600 K": {"pure": 52.0, "with_defects": 29.5}, "with boundaries that limit free paths to 20 nm, at 300 K": {"pure": 13.3, "with_defects": 8.69}, "with boundaries that limit free paths to 100 nm, at 300 K": {"pure": 37.6, "with_defects": 16.9}, "with boundaries that limit free paths to 1000 nm, at 300 K": {"pure": 87.7, "with_defects": 31.2}}, "below_which_half_of_the_heat_is_carried_by_relaxation_times_at_300_K": {"frequency_THz": {"pure": 2.8}, "free_path_nm": {"pure": 280}}, "mean_scattering_rates_of_phonons_at_300_K_per_ns": {"0.5 THz": {"by_the_defects": 0.016, "by_their_bonds_alone": 0.011, "in_the_pure_crystal": 1.1}, "1 THz": {"by_the_defects": 0.32, "by_their_bonds_alone": 0.24, "in_the_pure_crystal": 2.6}, "1.5 THz": {"by_the_defects": 2.3, "by_their_bonds_alone": 1.7, "in_the_pure_crystal": 4.8}, "2 THz": {"by_the_defects": 15, "by_their_bonds_alone": 9.7, "in_the_pure_crystal": 9.6}, "3 THz": {"by_the_defects": 91, "by_their_bonds_alone": 84, "in_the_pure_crystal": 38}, "4 THz": {"by_the_defects": 97, "by_their_bonds_alone": 90, "in_the_pure_crystal": 25}}}, "lowest_resonance": {"frequency_THz": 2.5}, "the_guest's_neighbours": [{"to": "3 N", "distance_Å": 1.98, "stretching_constant_eV_per_Å2": 6.8}, {"to": "3 In", "distance_Å": 2.61, "stretching_constant_eV_per_Å2": 6.1}, {"to": "3 In", "distance_Å": 2.8, "stretching_constant_eV_per_Å2": 3.4}], "principal_stiffnesses_against_moving_that_atom_alone_eV_per_Å2": {"Fe": [8.2, 16.4, 16.4]}}, "PBEsol": {"mean_conductivity_at_300_K_without_free_carriers_W_per_m_K": {"pure": 109, "1e17 per cm³": 108, "1e18 per cm³": 106, "1e19 per cm³": 88.3, "1e20 per cm³": 47.7, "1e21 per cm³": 18.3}, "defects_per_cm3_that_lower_it_by": {"a tenth": 4.4e+18, "half": 6.9e+19}, "with_1e20_defects_per_cm3": {"fall_at_300_K_percent": 56, "added_thermal_resistivity_at_300_K_m_K_per_kW": 12, "conductivity_at_300_K_with_part_of_the_scattering_W_per_m_K": {"the change of the bonds alone, as if the guest had no mass": 49.6}, "other_conductivities_W_per_m_K": {"across c, at 300 K": {"pure": 106, "with_defects": 47.2}, "along c, at 300 K": {"pure": 115, "with_defects": 48.6}, "at 200 K": {"pure": 188, "with_defects": 67.6}, "at 400 K": {"pure": 74.4, "with_defects": 37.4}, "at 600 K": {"pure": 43.9, "with_defects": 26.5}, "with boundaries that limit free paths to 20 nm, at 300 K": {"pure": 12.3, "with_defects": 8.27}, "with boundaries that limit free paths to 100 nm, at 300 K": {"pure": 33.9, "with_defects": 16.3}, "with boundaries that limit free paths to 1000 nm, at 300 K": {"pure": 76.4, "with_defects": 30.1}}, "below_which_half_of_the_heat_is_carried_by_relaxation_times_at_300_K": {"frequency_THz": {"pure": 2.6}, "free_path_nm": {"pure": 280}}, "mean_scattering_rates_of_phonons_at_300_K_per_ns": {"0.5 THz": {"by_the_defects": 0.018, "by_their_bonds_alone": 0.013, "in_the_pure_crystal": 1.4}, "1 THz": {"by_the_defects": 0.35, "by_their_bonds_alone": 0.27, "in_the_pure_crystal": 3.1}, "1.5 THz": {"by_the_defects": 2.6, "by_their_bonds_alone": 2.0, "in_the_pure_crystal": 5.5}, "2 THz": {"by_the_defects": 18, "by_their_bonds_alone": 13, "in_the_pure_crystal": 11}, "3 THz": {"by_the_defects": 85, "by_their_bonds_alone": 77, "in_the_pure_crystal": 37}, "4 THz": {"by_the_defects": 84, "by_their_bonds_alone": 76, "in_the_pure_crystal": 23}}}, "lowest_resonance": {"frequency_THz": 4.3}, "the_guest's_neighbours": [{"to": "3 N", "distance_Å": 1.95, "stretching_constant_eV_per_Å2": 6.6}, {"to": "3 In", "distance_Å": 2.59, "stretching_constant_eV_per_Å2": 5.7}, {"to": "3 In", "distance_Å": 2.8, "stretching_constant_eV_per_Å2": 2.7}], "principal_stiffnesses_against_moving_that_atom_alone_eV_per_Å2": {"Fe": [8.1, 14.9, 14.9]}}}, "agreement": "At 300 K, 1e20 of these defects per cm³ lower the mean conductivity by 57% in r²SCAN, 59% in HSE06 and 56% in PBEsol. So the methods agree closely on the added resistivity, whose largest value is 1.03 times the smallest. The lowest resonance is at 4.6 THz in r²SCAN, 2.5 THz in HSE06 and 4.3 THz in PBEsol.", "structure": {"host": {"cell_in_Å": {"r²SCAN": {"a": 3.552, "c": 5.729}, "HSE06": {"a": 3.541, "c": 5.712}, "PBEsol": {"a": 3.538, "c": 5.716}}, "sites_in_r²SCAN": [["In", "2b", 0.3333, 0.6667, -0.0022], ["N", "2b", 0.3333, 0.6667, 0.3772]], "starting_structure": "a measured one from the Crystallography Open Database"}, "the_guest's_place_in_r²SCAN_as_fractions_of_the_cell": [0.999, 0.0, 0.308], "nearby_atoms_in_r²SCAN_in_Å_from_the_guest_with_x_along_a_and_y_in_the_plane_of_a_and_b": [["Fe", 0.0, 0.0, 0.0], ["N", -1.66, -0.96, 0.37], ["N", 1.67, -0.96, 0.38], ["N", 0.0, 1.92, 0.37], ["In", 0.0, -2.28, 1.27], ["In", -1.97, 1.14, 1.27], ["In", 1.97, 1.14, 1.27], ["In", -1.8, -1.04, -1.92], ["In", 1.8, -1.04, -1.92], ["In", 0.0, 2.08, -1.92], ["N", 0.0, -2.07, -2.51], ["N", -1.79, 1.04, -2.51], ["N", 1.8, 1.04, -2.51]]}, "notes": {"on all the methods": ["These values are for this defect alone, spread at random, with no clusters or precipitates. The higher concentrations may be far more than the crystal can dissolve.", "A charged defect comes with free carriers or with other defects that balance its charge, and their own scattering is left out, as is any heat that carriers conduct. For a shallow dopant, the free carriers can scatter more than the dopant does.", "The charge's pull on the ions is included only within the supercell. In 16 tests in r²SCAN, carrying it on to 11 Å by Coulomb's law typically raised the added resistivity by about 10% (from −4 to +21%), so it's probably a little low here, unless other charges screen that pull. The rates at the lowest frequencies typically rose by half, and at most nearly threefold, while some others fell. In 56 more tests it moved the lowest resonance by over 10% in about a tenth, and at most by a factor of two.", "Scattering by the defect's spin, or by its hopping between equivalent distortions, is left out.", "Spin–orbit coupling is left out.", "In r²SCAN, the added resistivity at 1e20 per cm³ changes by 2.2% without the finest mesh of wavevectors, by relaxation times, and by 1.4% if the second neighbours' own force constants come from the strain alone.", "The pure crystal's band gap closes, or nearly so, at Γ in PBEsol. The supercells' k-points avoid Γ, and have a gap.", "The pure crystal's own force constants and scattering rates were calculated once beforehand, in 780 core-hours, which the runs below leave out.", "VASP prints its BRMIX warning once in a charged cell's first, rough run, since that starts from neutral atoms' density. That one is harmless."]}, "run_times": ["r²SCAN relaxation in VASP, 4 runs (73 to 193 atoms): 561 to 5,339 s each on 32 vCPUs (AMD EPYC, Intel Xeon).", "r²SCAN force constants in VASP, 7 runs (73 to 193 atoms): 1,468 to 10,604 s each on 32 vCPUs (AMD EPYC, Intel Xeon).", "the change in the force constants, and the supercell's stability, 4 runs: 1 to 2 s each on 4 vCPUs (AMD EPYC, Intel Xeon).", "the T-matrix, and the Boltzmann equation in phono3py, 3 runs: 188 to 284 s each on 16 vCPUs (AMD EPYC).", "the scattering's phase shifts, for any resonances, 3 runs: 55 to 64 s each on 16 vCPUs (AMD EPYC, Intel Xeon).", "HSE06 relaxation in VASP (73 atoms): 4,182 s on 32 vCPUs (AMD EPYC).", "HSE06 single point, with the orbitals' phases, in VASP (73 atoms): 1,068 s on 32 vCPUs (AMD EPYC).", "HSE06 force constants in VASP, 4 runs (73 atoms): 4,084 to 6,725 s each on 32 vCPUs (AMD EPYC, Intel Xeon).", "PBEsol relaxation in VASP (73 atoms): 657 s on 16 vCPUs (AMD EPYC).", "PBEsol force constants in VASP, 2 runs (73 atoms): 852 to 3,096 s each on 16 vCPUs (AMD EPYC)."]}